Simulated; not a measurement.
{"formula": "Sc3MgC", "space_group": "C2/m", "property": "electric field gradients and quadrupole couplings", "method": {"name": "r²SCAN", "program": "dft", "known_error": "In our tests on 74 crystals, none a known magnet or with a U, 83 quadrupole couplings lay typically 10% from the measured ones, but small ones can be far off, and in four salts with nearly degenerate d orbitals Fe's Mössbauer splittings were mostly 1.6 to 3 times too large."}, "notes": ["The gradients are for atoms at rest. Vzz is the tensor's principal value of largest size. A coupling is the size of eQVzz/h, for the isotope's tabulated quadrupole moment Q (Stone, IAEA, INDC(NDS)-0833, 2021). A site's number counts its element's sites in the structure's order.", "The gradients are those of the magnetic state, whose order, uneven filling of the orbitals or slight distortion can give a site a gradient or an asymmetry that the structure's symmetry forbids. Where it makes a site's atoms differ, the largest is given. An NQR line leaves out the hyperfine field of that order, which would split it."], "caution": "Some of these results are doubtful; see the notes after them.", "values": {"sites": {"Sc1": {"Vzz_1e21_V_per_m2": 4.58, "asymmetry": 0.6, "Vzz_axis": "along b", "isotope": "45Sc", "quadrupole_coupling_size_MHz": 24.4, "highest_NQR_line_MHz": 5.03}, "Sc2": {"Vzz_1e21_V_per_m2": -5.67, "asymmetry": 0.03, "Vzz_axis": "along c (towards a neighbouring C)", "isotope": "45Sc", "quadrupole_coupling_size_MHz": 30.2, "highest_NQR_line_MHz": 6.46}, "Sc3": {"Vzz_1e21_V_per_m2": 6.81, "asymmetry": 0.96, "Vzz_axis": "along c", "isotope": "45Sc", "quadrupole_coupling_size_MHz": 36.2, "highest_NQR_line_MHz": 7.0}, "Mg": {"Vzz_1e21_V_per_m2": 0.45, "asymmetry": 0.63, "isotope": "25Mg", "quadrupole_coupling_size_MHz": 2.14, "highest_NQR_line_MHz": 0.603}, "C": {"Vzz_1e21_V_per_m2": 0.59, "asymmetry": 0.31}}}, "structure": {"cell": {"a": 10.646, "b": 4.654, "c": 8.894, "beta": 114.27}, "sites": [["Sc", "4i", 0.1069, 0, 0.1789], ["Sc", "4i", 0.1311, 0, 0.6875], ["Sc", "4i", 0.3599, 0, 0.0621], ["Mg", "4i", 0.3736, 0, 0.5573], ["C", "4i", 0.1226, 0, 0.9285]], "relaxed_in": "r²SCAN", "starting_structure": "a calculated one from the Alexandria database"}, "ground_state": {"method": "r²SCAN", "program": "dft", "energy_above_hull_meV_per_atom": 60, "magnetic_order": "ferromagnetic", "kind_of_order_is_decided_in_this_method": false}, "notes_on_the_results": {"notes": ["At Mg and C, a coarser mesh of k-points may change the gradient by up to a quarter, or by 0.04 × 10²¹ V/m² where it is small.", "Where the asymmetry is near 1, Vzz's sign and axis say little.", "The remaining notes are on the crystal's structure and ground state.", "The crystal lies 60 meV per atom above another structure of this formula, one from OQMD in space group Pm-3m.", "The magnetic order is undecided, since the lowest states are too close to rank with confidence. DFT often gives a metal weak moments that the real one lacks, so this one's may not be real."]}, "run_times": {"this_property": ["r²SCAN single point with electric field gradients, 2 runs (10 atoms, spin-polarised): 75 s (980 k-points) and 2.6 min (2,268 k-points) on 16 vCPUs (Intel Xeon)."]}}